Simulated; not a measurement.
{"formula": "Al(H2PO2)3", "space_group": "C2/c", "property": "effective masses", "method": {"name": "r²SCAN without spin–orbit coupling or phonons, as the bare bands' conductivity masses, averaged over each edge's carriers at 300 K", "program": "The DFT code and BoltzTraP2 26.3.1", "known_error": "We have no test on bands as narrow as its holes', whose masses depend strongly on the functional, and whose real carriers often hop as small polarons, while in our tests the electrons' masses of 12 semiconductors were 8% off HSE06's."}, "notes": ["A carrier's mass is the harmonic mean over directions.", "The distance to the next band is the least at one k-point, among the states within 0.1 eV of the edge.", "Coordinates of k are in the reciprocal axes of the conventional cell.", "The remaining notes are on the crystal's structure and ground state.", "The gap in r²SCAN is typically 20 to 30% too narrow, by our tests."], "structure": {"cell": {"a": 12.01, "b": 7.864, "c": 7.872, "beta": 109.64}, "sites": [["Al", "4c", 0.25, 0.25, 0], ["H", "8f", 0.0664, 0.018, 0.6793], ["H", "8f", 0.0872, 0.4914, 0.1711], ["H", "8f", 0.099, 0.291, 0.3772], ["P", "4e", 0, 0.8733, 0.25], ["P", "8f", 0.1687, 0.3968, 0.3093], ["O", "8f", 0.0828, 0.2302, 0.9031], ["O", "8f", 0.2381, 0.4871, 0.9607], ["O", "8f", 0.2416, 0.2837, 0.2321]], "relaxed_in": "r²SCAN", "starting_structure": "a calculated one from the Open Quantum Materials Database"}, "values": {"electron_mass_mₑ": 0.99, "electron_masses_by_direction_mₑ": {"at 4° from a": 0.89, "along b": 0.99, "at 4° from the normal to the ab plane": 1.1}, "electron_density_of_states_mass_mₑ": 0.96, "effective_density_of_conduction_states_at_300_K_per_cm3": 2.4e+19, "conduction_bottom_at": "Γ", "distance_to_the_next_conduction_band_eV": 0.43, "hole_mass_mₑ": 8.6, "hole_masses_by_direction_mₑ": {"at 9° from the normal to the ab plane": 5.4, "along b": 8.1, "at 9° from a": 25}, "hole_density_of_states_mass_mₑ": 9.7, "effective_density_of_valence_states_at_300_K_per_cm3": 7.6e+20, "valence_top_at": "near k = (0, 0.62, 0)", "distance_to_the_next_valence_band_eV": 0.0}, "ground_state": {"method": "r²SCAN", "program": "dft", "energy_above_hull_meV_per_atom": 33, "magnetic_order": "none"}, "run_times": {"this_property": ["r²SCAN single point with band energies, 5 runs (32 atoms, 24 k-points): from 13 s (bands at 46 k-points) to 38 s (bands at 320 k-points) on 16 vCPUs (Intel Xeon), summing to 2.1 min.", "BoltzTraP2, band interpolation and Boltzmann transport (32 atoms, 8 bands, 530 irreducible k-points): 6 s on 4 vCPUs (AMD EPYC).", "Together these used 34 vCPU-minutes."]}}